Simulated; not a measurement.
{"material": "amorphous Ge₃₃As₂₃Se₄₄", "family": "selector and phase-change alloys", "design": {"base": "Se", "second": "As", "second_percent": 23, "third": "Ge", "third_percent": 33, "fourth": null, "fourth_percent": 0}, "nominal_atomic_percent": {"As": 23.0, "Ge": 33.0, "Se": 44.0}, "method": "A learned potential (a NEP) cooled 6 melts of about 100 atoms (starting temperature 1200 K) at 0.7 K/ps, under 0.3 GPa, and another, PET-MAD, annealed them. r²SCAN+rVV10 then relaxed each glass's atoms and volume at 0 K. The melts were cooled under a load, which was chosen to bring six trial glasses near their measured densities. So fast a quench leaves more disorder than a real glass has, and the composition may really crystallise or unmix. VASP then calculated the cells in r²SCAN+rVV10 at one k-point, without spin. A cell counts as relaxed if no force is over 0.15 eV/Å. A learned potential proposes how the ions follow a strain or a field, and directions in which it slides are pinned. That can leave one cell's modulus a fifth too high. The moduli are Voigt's averages, an upper bound. Neighbours are counted within 0.4 Å of the sum of their covalent radii but not across four-membered rings, and their means are over the atoms. The mean bond length averages each kind of bond's median. The formation energy is from the elements' crystals and molecules, whose runs had their own cutoff and k-meshes, with no correction. The electrons' responses are plain r²SCAN's. The spectrum is of independent electrons on a finer mesh, with the empty bands raised by HSE06's shift. Tauc's line is fitted where α is 100,000 to 400,000 per cm. The index is at 1550 nm, from that spectrum alone. The index leaves out the defects' absorption, below the Tauc gap or under 0.25 eV in r²SCAN. A nearly gapless cell's index can be a fifth from the others'.", "check_against_measurements": {"summary": "Against measurements on chalcogenide films and glasses, this method's mean error, and its root-mean-square error in a change, were: density 3% low and 4% (32 cases, and 1 with no value); Young's modulus 14% low and 20% (32 cases); index 7% high and 11% (18 cases); dielectric constant κ 4% high and 24% (8 cases, and 2 with no value); Tauc gap 22% low and 29% (27 cases). Over amorphous materials of all sorts, they were 1% high and 2% for 50 bond lengths, and 1% high and 13% for 53 coordination numbers. Between like materials the Tauc gap did no better than predicting no change. There were too few cases to judge dielectric constant κ. No formation energy or thermal conductivity was compared.", "properties": {"density": {"bar": "met", "least_change_taken_as_resolved": "10%"}, "Young's modulus": {"bar": "missed, with an error in a change of 20%, against a bar of 13% and 44% for predicting no change", "least_change_taken_as_resolved": "22%"}, "refractive index": {"bar": "missed, with an error in a change of 11%, against a bar of 3.5% and 22% for predicting no change", "least_change_taken_as_resolved": "13%"}, "mean bond length": {"bar": "missed, with an error in a change of 2.7% among films, against a bar of 2% and 22% for predicting no change", "least_change_taken_as_resolved": "4%"}, "mean coordination number": {"bar": "missed, with an error in a change of 13% (15% among films), against a bar of 10% and 69% for predicting no change", "least_change_taken_as_resolved": "17%"}}, "failed": {"Tauc gap, between like materials": "an error in a change of 29%, against a bar of 9% and 24% for predicting no change"}}, "remarks": ["Tauc's line is fitted to the cells' mean r²SCAN spectrum of independent electrons, raised by that much, where α is 100,000 to 400,000 cm⁻¹."], "density_g_per_cm3": {"mean": 4.616, "standard_error": 0.048, "cells": 6}, "youngs_modulus_gpa": {"mean": 26.836, "standard_error": 1.31, "cells": 6}, "refractive_index": {"mean": 3.223, "standard_error": 0.045, "cells": 4}, "static_dielectric_constant": {"mean": 13.66, "standard_error": 0.555, "cells": 4}, "tauc_gap_ev": {"mean": 1.025, "standard_error": 0.065, "cells": 4}, "mean_coordination": {"mean": 2.89, "standard_error": 0.013, "cells": 6}, "mean_bond_length_angstrom": {"mean": 2.434, "standard_error": 0.001, "cells": 6}, "formation_energy_ev_per_atom": {"mean": -0.091, "standard_error": 0.003, "cells": 6}, "reuss_lower_bound_on_youngs_modulus_gpa": 24.14, "neighbours": {"As": {"As": {"number": 1.333, "median_distance_angstrom": 2.49}, "Ge": {"number": 1.246, "median_distance_angstrom": 2.485}, "Se": {"number": 0.507, "median_distance_angstrom": 2.42}}, "Ge": {"As": {"number": 0.869, "median_distance_angstrom": 2.485}, "Ge": {"number": 0.434, "median_distance_angstrom": 2.51}, "Se": {"number": 2.475, "median_distance_angstrom": 2.4}}, "Se": {"As": {"number": 0.265, "median_distance_angstrom": 2.42}, "Ge": {"number": 1.856, "median_distance_angstrom": 2.4}}}, "spectrum": {"note": "Near and below the gap it includes the defect states that so fast a quench leaves.", "photon_energy_ev": [0.5, 1.0, 1.5, 2.0, 2.5, 3.0, 3.5, 4.0], "epsilon_2": [0.0, 0.155, 2.323, 4.71, 7.056, 8.409, 9.485, 10.217]}, "notes_on_the_results": {"remarks": ["HSE06's highest filled and lowest empty levels at Γ, which may be a defect's, lie 1.18, 0.87, 1.24, 1.18 eV apart in the cells. It puts the six levels on each side of the gap 0.41 eV further apart, on average, than r²SCAN does.", "The cells' own indices are 3.352, 3.199, 3.196, 3.143, and those cells' mean density is 4.647 g/cm³."]}, "run_times": ["melt and quench on a learned NEP in LAMMPS, and an anneal on PET-MAD-S 1.6, 6 runs (97 to 103 atoms): 1,132 to 1,187 s each on 4 vCPUs (AMD EPYC).", "r²SCAN+rVV10 relaxation in VASP, 6 runs (97 to 103 atoms): 384 to 1,350 s each on 16 vCPUs (AMD EPYC).", "r²SCAN response to a field in VASP, 4 runs (97 to 103 atoms): 1,810 to 2,389 s each on 16 vCPUs (AMD EPYC).", "r²SCAN+rVV10 force constants in VASP, 4 runs (97 to 103 atoms): 496 to 1,154 s each on 16 vCPUs (AMD EPYC, Intel Xeon).", "r²SCAN+rVV10 elastic constants in VASP, 6 runs (97 to 103 atoms): 771 to 1,140 s each on 16 vCPUs (AMD EPYC, Intel Xeon).", "HSE06 levels in VASP, 4 runs (97 to 103 atoms): 113 to 344 s each on 16 vCPUs (AMD EPYC, Intel Xeon).", "r²SCAN optical spectrum in VASP, 4 runs (97 to 103 atoms): 422 to 561 s each on 16 vCPUs (AMD EPYC, Intel Xeon)."]}